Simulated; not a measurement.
{"formula": "NbO2", "space_group": "I4_1/a", "property": "the elastic constants, and the bulk, shear and Young's moduli", "method": {"name": "small strains, starting from the crystal as relaxed in r²SCAN", "program": "our DFT code", "run_in": "r²SCAN", "as_run": ["Our DFT code strained the relaxed crystal, in r²SCAN."], "in_general": "The cell is strained slightly along each independent direction, its atoms are relaxed, and the elastic constants are read from the stresses, in the ground state's own method and magnetic order. The moduli are Hill's means for a dense polycrystal at 0 K. They say how a perfect crystal gives at first, and nothing of when it yields or breaks. Our DFT code, VASP or ABINIT gives the forces and stresses, and our own scripts fit the constants to them. Outside our DFT code they also relax the atoms, and they correct VASP's stress for its cutoff."}, "notes": ["Our DFT code strained the relaxed crystal, in r²SCAN."], "structure": {"origin_choice": 2, "cell": {"a": 13.728, "c": 5.99}, "sites": [["Nb", "16f", 0.114, 0.1244, 0.4737], ["Nb", "16f", 0.1251, 0.3845, 0.2205], ["O", "16f", 0.0127, 0.3743, -0.0101], ["O", "16f", 0.0258, 0.3757, 0.5032], ["O", "16f", 0.125, 0.0238, 0.7486], ["O", "16f", 0.125, 0.0129, 0.2573]], "relaxed_in": "r²SCAN", "starting_structure": "a measured one from the Crystallography Open Database"}, "values": {"bulk_modulus_in_GPa": 237, "shear_modulus_in_GPa": 91, "Young's_modulus_in_GPa": 242}, "notes_on_the_results": {"notes": ["Elastic constants in GPa (atoms relaxed under strains of about 1%, x along a and y in the plane of a and b): C₁₁ = 395, C₁₂ = 125, C₁₃ = 175, C₃₃ = 391, C₄₄ = 91.6, C₆₆ = 55.8, C₁₆ = −0.3.", "A polycrystal, by Hill's mean: bulk modulus 237 GPa, shear modulus 91.1 GPa, Young's modulus 242 GPa, Poisson's ratio 0.33."]}, "run_times": {"this_calculation": ["Our DFT code, r²SCAN relaxation in a fixed cell for the elastic constants, 5 runs (48 atoms, 160 k-points): from 73 s (3 steps) to 12 min (7 steps) on 16 vCPUs, summing to 38 min."]}}